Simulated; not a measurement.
{"title": "Infrared bands before and after a step. Si₂H₆(g) → Si₂H₅* + H*, at neighbouring atoms of two dimers in one row (bare Si and bare Ge) on Si(001)-2×1", "sort": "dissociative adsorption", "process": "epitaxy on Si from the vapour, or its doping, pretreatment or contamination", "equation": "Si₂H₆(g) → Si₂H₅* + H*", "surface": "Si(001)-2×1: rows of dimers, eight to a cell. It is clean. The site is neighbouring atoms of two dimers in one row (Si and Ge), which are bare. In the equation, * marks a group on the surface.", "molecules": ["disilane"], "series": [{"series": "dissociative adsorption, as the site's atoms change (reaction: Si₂H₆(g) → Si₂H₅* + H*; crystal: Si; face: (001)-2×1; cover of the other sites: none; site: neighbouring atoms of two dimers in one row)", "what_changes": "the site's atoms", "here": "at neighbouring atoms of two dimers in one row (bare Si and bare Ge)"}, {"series": "dissociative adsorption, as the reaction changes (crystal: Si; face: (001)-2×1; cover of the other sites: none; at neighbouring atoms of two dimers in one row (bare Si and bare Ge))", "what_changes": "the reaction", "here": "Si₂H₆(g) → Si₂H₅* + H*"}, {"series": "dissociative adsorption, as the site changes (reaction: Si₂H₆(g) → Si₂H₅* + H*; crystal: Si; face: (001)-2×1; cover of the other sites: none; site's atoms: Si and Ge)", "what_changes": "the site", "here": "at neighbouring atoms of two dimers in one row (bare Si and bare Ge)"}], "method": {"structures": "The slab has 7 atomic layers, and was built at the bulk's r²SCAN+rVV10 lattice constants. Its lowest two layers are held, as is the underside's ending of H. The top's reconstruction and cover were chosen, and weren't tested against others. A learned potential (or in a few steps a rule) proposed the step's product, and r²SCAN+rVV10 in our DFT code relaxed it and the surface before the step. Lower forms may exist. The periodic cell is 15.37 by 15.37 Å at 90°, with about 10 Å of vacuum along z. For this record each method relaxed all but the 64 held atoms again, in that same cell, by our quasi-Newton optimiser on VASP's forces, to 0.015 eV/Å unless a doubt says otherwise.", "dft": "Plane-wave PAW DFT in VASP 6.6.1, with a cutoff of 520 eV, the single k-point (0.25, 0.25), Gaussian smearing of 0.02 eV, a dipole correction, and no spin unless a note says so. A value is r²SCAN+rVV10's unless it names another method.", "vibrations": "Each method's force constants are from central differences of its forces, at ±0.03 Å, or ±0.015 Å for an H on C, N, O, F or another H. Only the atoms whose positions are listed move: the added and the reacting groups, some other groups whose bond to H the step stretches, shortens or turns, and some of the atoms that hold them. The others are held in place, and atoms that a translation of the slab relates share their constants.", "bands": "A band gathers nearby modes with one assignment, and gives their summed intensity and their mean wavenumber, weighted by the intensities of r²SCAN+rVV10's modes. Another method's modes, and those with every moving H replaced by D, are matched by overlap, and left out where that is poor. Modes under 300 cm⁻¹ aren't given, nor the slab's own, nor most that are dark because like groups move out of phase. A band's coupling is the kinetic energy that the held neighbours would have as free masses, as a share of its own. It's stated from 4%, where the band is less sure, and the band is left out from 8%, or from 30% for a ligand's own motion. Some that are given still lie among the slab's own phonons, and would mix with them.", "assignments": "Our code makes the assignments, by each bond's share of the potential energy and the bends' kinetic energies. Shares are rough for bends, and for bonds in a ring or a bridge, so a name with a share under half is unsure too. “On” lists a group's bonded neighbours, and a dash says nothing of a bond's order. Symmetric and antisymmetric compare a bridge's bonds to like atoms, and otherwise the like bonds of the atom that is named first. A force constant is the Cartesian one between the bond's two atoms, along the bond, and not a valence one.", "intensities": "An intensity is the usual double-harmonic one, per mole of cells, for only the named directions of the field. The normal one is from the slope of the whole cell's dipole, so it includes the slab's screening, and is that for a field in the vacuum. That slope is found from the forces in fields of ±0.1 V/Å. No in-plane one is given for a structure with spin, a gap under 0.5 eV or Born charges that failed our checks, where a band that looks weak may be strong for a field along the surface.", "anharmonicity": "“With anharmonicity” is an estimate for stretches of H, which takes each bond as a Morse oscillator whose exponent is from DFT's forces at ±0.06 Å, with one exponent for all of a carbon's H. It's rough for hydrogen-bonded groups."}, "known_errors": ["Against 31 measured bands of groups on semiconductors, r²SCAN+rVV10's wavenumbers (with anharmonicity for stretches of H, and otherwise harmonic) are a median 0.6% off, or 12 cm⁻¹, with 12 too high. 30 are within 6%, and the worst is 7% off. Of 23 differences of 20 cm⁻¹ or more between like bands, 23 have the right sign, and their median error is 30%. That passed our marks, which were a median of 2.5%, nine in ten within 6%, four signs in five, and differences to 50%.", "Intensities weren't checked on surfaces. In 21 measured bands of 8 small gases, r²SCAN+rVV10's are a median 18% off, and lie between 0.7 and 1.6 times the measured ones, which are themselves unsure by 10 to 20%.", "On 10 structures, letting one more shell of atoms move moved the bands above 1200 cm⁻¹ by a median of under 0.1% (at most 0.9%), and moved or split the lower ones by a median 0.7% (at most 7.4%). The former's intensities of over 10 km/mol changed by a median of under 1% (at most 87%).", "On 10 structures, a cutoff of 800 eV with finer grids (or on a metal a finer k-mesh and semicore shells) moved the bands above 1200 cm⁻¹ by a median 0.4% (at most 0.9%), and moved or split the lower ones by a median 0.2% (at most 2.1%). The former's intensities of over 10 km/mol changed by a median 3% (at most 25%).", "Wavenumbers are unscaled, and are for this one structure at rest, with its periodic images moving in phase. Overtones, Fermi resonances, line widths, temperature, other conformers and sites, and coupling to groups that are held are all left out."], "after_the_step": {"moving_atoms": "GeSi₃H₆", "modes_given": "19 of 30", "bands": [{"assignment": "Si–H stretch of SiH₃ on Si", "at": "Si145", "mixed_with": "symmetric Si–H stretch of SiH₂ on Ge and Si (16%)", "modes": 3, "harmonic_per_cm": {"r²SCAN+rVV10": 2211, "rev-vdW-DF2": 2141}, "range_per_cm": [2168, 2221], "with_anharmonicity_per_cm": 2134, "harmonic_with_D_per_cm": 1593, "normal_intensity_km_per_mol": {"r²SCAN+rVV10": 65, "rev-vdW-DF2": 67}, "bond_Å": {"r²SCAN+rVV10": 1.487, "rev-vdW-DF2": 1.499}, "force_constant_eV_per_Å2": 16.4}, {"assignment": "antisymmetric Si–H stretch of SiH₂ on Ge and Si", "at": "Si146", "modes": 1, "harmonic_per_cm": {"r²SCAN+rVV10": 2210, "rev-vdW-DF2": 2138}, "with_anharmonicity_per_cm": 2132, "harmonic_with_D_per_cm": 1597, "normal_intensity_km_per_mol": {"r²SCAN+rVV10": 0.2, "rev-vdW-DF2": 0.3}, "bond_Å": {"r²SCAN+rVV10": 1.486, "rev-vdW-DF2": 1.498}, "force_constant_eV_per_Å2": 16.7}, {"assignment": "symmetric Si–H stretch of SiH₂ on Ge and Si", "at": "Si146", "share_percent": 55, "mixed_with": "Si–H stretch of SiH₃ on Si (45%)", "modes": 1, "harmonic_per_cm": {"r²SCAN+rVV10": 2192, "rev-vdW-DF2": 2119}, "with_anharmonicity_per_cm": 2114, "harmonic_with_D_per_cm": 1578, "normal_intensity_km_per_mol": {"r²SCAN+rVV10": 7.3, "rev-vdW-DF2": 5.6}, "bond_Å": {"r²SCAN+rVV10": 1.486, "rev-vdW-DF2": 1.498}, "force_constant_eV_per_Å2": 16.6}, {"assignment": "Si–H stretch of SiH on three Si", "at": "Si11", "modes": 1, "harmonic_per_cm": {"r²SCAN+rVV10": 2147, "rev-vdW-DF2": 2063}, "with_anharmonicity_per_cm": 2066, "harmonic_with_D_per_cm": 1544, "normal_intensity_km_per_mol": {"r²SCAN+rVV10": 10, "rev-vdW-DF2": 11}, "bond_Å": {"r²SCAN+rVV10": 1.494, "rev-vdW-DF2": 1.508}, "force_constant_eV_per_Å2": 15.9}, {"assignment": "antisymmetric deformation of SiH₃ on Si", "at": "Si145", "modes": 2, "harmonic_per_cm": {"r²SCAN+rVV10": 932, "rev-vdW-DF2": 899}, "harmonic_with_D_per_cm": 671, "normal_intensity_km_per_mol": {"r²SCAN+rVV10": 54, "rev-vdW-DF2": 53}}, {"assignment": "scissor of SiH₂ on Ge and Si", "at": "Si146", "modes": 1, "harmonic_per_cm": {"r²SCAN+rVV10": 912, "rev-vdW-DF2": 881}, "harmonic_with_D_per_cm": 660, "normal_intensity_km_per_mol": {"r²SCAN+rVV10": 8.0, "rev-vdW-DF2": 5.6}}, {"assignment": "umbrella of SiH₃ on Si", "at": "Si145", "modes": 1, "harmonic_per_cm": {"r²SCAN+rVV10": 852, "rev-vdW-DF2": 825}, "harmonic_with_D_per_cm": 632, "normal_intensity_km_per_mol": {"r²SCAN+rVV10": 0.1, "rev-vdW-DF2": 0.3}}, {"assignment": "wag of SiH₂ on Ge and Si", "at": "Si146", "share_percent": 74, "modes": 1, "harmonic_per_cm": {"r²SCAN+rVV10": 673, "rev-vdW-DF2": 648}, "harmonic_with_D_per_cm": 516, "normal_intensity_km_per_mol": {"r²SCAN+rVV10": 25, "rev-vdW-DF2": 20}}, {"assignment": "twist of SiH₂ on Ge and Si", "at": "Si146", "share_percent": 60, "mixed_with": "rock of SiH₃ on Si (29%)", "modes": 1, "harmonic_per_cm": {"r²SCAN+rVV10": 669, "rev-vdW-DF2": 643}, "harmonic_with_D_per_cm": 490, "normal_intensity_km_per_mol": {"r²SCAN+rVV10": 1.7, "rev-vdW-DF2": 5.1}}, {"assignment": "bend of SiH on three Si", "at": "Si11", "modes": 2, "harmonic_per_cm": {"r²SCAN+rVV10": 623, "rev-vdW-DF2": 597}, "range_per_cm": [619, 630], "harmonic_with_D_per_cm": 458, "normal_intensity_km_per_mol": {"r²SCAN+rVV10": 0.2, "rev-vdW-DF2": 0.1}}, {"assignment": "rock of SiH₃ on Si", "at": "Si145", "share_percent": 60, "modes": 2, "harmonic_per_cm": {"r²SCAN+rVV10": 493, "rev-vdW-DF2": 475}, "range_per_cm": [493, 511], "normal_intensity_km_per_mol": {"r²SCAN+rVV10": 6.9, "rev-vdW-DF2": 6.5}}, {"assignment": "Si–Si stretch of SiH₃ on Si", "at": "Si145", "modes": 1, "harmonic_per_cm": {"r²SCAN+rVV10": 435, "rev-vdW-DF2": 420}, "normal_intensity_km_per_mol": {"r²SCAN+rVV10": 0.8, "rev-vdW-DF2": 0.9}, "bond_Å": {"r²SCAN+rVV10": 2.336, "rev-vdW-DF2": 2.347}, "force_constant_eV_per_Å2": 9.5}, {"assignment": "Ge–Si stretch of SiH₂ on Ge and Si", "at": "Si146", "share_percent": 39, "mixed_with": "rock of SiH₂ on Ge and Si (22%); rock of SiH₃ on Si (19%)", "coupling_percent": 4, "modes": 2, "harmonic_per_cm": {"r²SCAN+rVV10": 334, "rev-vdW-DF2": 322}, "normal_intensity_km_per_mol": {"r²SCAN+rVV10": 0.4, "rev-vdW-DF2": 0.3}, "bond_Å": {"r²SCAN+rVV10": 2.375, "rev-vdW-DF2": 2.389}, "force_constant_eV_per_Å2": 8.3}], "agreement": "rev-vdW-DF2's wavenumbers lie a mean 3.6% below r²SCAN+rVV10's, and it agrees on the order of 17 of 17 pairs of bands 20 to 200 cm⁻¹ apart.", "positions_Å": "Si11 8.44 7.66 13.76; Ge15 8.37 11.52 13.76; Si145 5.45 11.84 16.17; Si146 7.77 11.61 16.05; H147 7.80 7.68 15.11; H148 8.43 12.79 16.67; H149 8.24 10.37 16.72; H150 4.80 10.71 15.43; H151 4.95 11.85 17.56; H152 5.06 13.11 15.50"}, "difference_spectrum": {"about": "r²SCAN+rVV10's harmonic spectrum of the moving groups alone, after the step less before, for a field along the normal, with Gaussian lines 20 cm⁻¹ wide at half height. These are its largest peaks above 1000 cm⁻¹ that come from the bands given, each as the km/mol of one line of the same height. A band that only shifts makes a loss beside a gain, though one of the two can be too low or too weak to be listed. Gases aren't included. Nor are any groups that were held, whose intensities can change by as much or more, as an adsorbate screens or turns them.", "peaks": [{"per_cm": 2221, "gain": 51, "mostly": "Si–H stretch of SiH₃ on Si"}, {"per_cm": 2191, "gain": 15, "mostly": "Si–H stretch of SiH₃ on Si"}, {"per_cm": 2169, "gain": 8.1, "mostly": "Si–H stretch of SiH₃ on Si"}, {"per_cm": 2148, "gain": 11, "mostly": "Si–H stretch of SiH on three Si"}]}, "notes": ["PBEsol gives no values after the step. It relaxed to another structure than r²SCAN+rVV10's, in which an H of the SiH₃ partly bridges to Si14, at 2.02 Å.", "No bands were calculated before the step, where the reacting site has only bare atoms."], "run_times": ["r²SCAN+rVV10 relaxation in VASP, after a rough warm-up in PBEsol (152 atoms): 755 s on 32 vCPUs (AMD EPYC).", "r²SCAN+rVV10 force constants and dipole derivatives by finite differences in VASP, after a rough warm-up in PBEsol, 3 runs (152 atoms): 9,404 to 13,454 s each on 32 vCPUs (AMD EPYC, Intel Xeon).", "r²SCAN+rVV10 forces in two fields along the normal in VASP, after a rough warm-up in PBEsol (152 atoms): 968 s on 32 vCPUs (AMD EPYC).", "rev-vdW-DF2 relaxation in VASP, after a rough warm-up in PBEsol (152 atoms): 2,101 s on 16 vCPUs (AMD EPYC).", "rev-vdW-DF2 force constants and dipole derivatives by finite differences in VASP, after a rough warm-up in PBEsol, 2 runs (152 atoms): 6,511 to 9,626 s each on 16 vCPUs (AMD EPYC, Intel Xeon).", "rev-vdW-DF2 forces in two fields along the normal in VASP, after a rough warm-up in PBEsol (152 atoms): 1,375 s on 16 vCPUs (AMD EPYC).", "PBEsol relaxation in VASP, after a rough warm-up in PBEsol (152 atoms): 2,332 s on 16 vCPUs (Intel Xeon).", "PBEsol force constants and dipole derivatives by finite differences in VASP, after a rough warm-up in PBEsol, 2 runs (152 atoms): 3,306 to 6,317 s each on 16 vCPUs (Intel Xeon).", "PBEsol forces in two fields along the normal in VASP, after a rough warm-up in PBEsol (152 atoms): 965 s on 16 vCPUs (AMD EPYC)."]}